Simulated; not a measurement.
{"formula": "Gd2O3", "space_group": "C2/m", "property": "infrared spectrum", "method": {"name": "r²SCAN, from the harmonic vibrations at Γ and the Born charges, with those charges from Berry phases, and with the electronic permittivity in HSE06", "program": "dft", "known_error": "In our tests of r²SCAN on 200 measured infrared and Raman lines of 41 crystals, half of the frequencies were within 1.6% and nine in ten within 7%, soft ones worst, but no intensity was compared with a measurement; none of those tests was on a magnet."}, "notes": ["By symmetry, the optical modes are 14Ag + 7Bg, seen in Raman spectra alone; and 7Au + 14Bu, seen in infrared spectra alone.", "The lines are at their harmonic, transverse frequencies. Stability away from Γ wasn't calculated. Intensities are areas, averaged over directions and for a mole of the formula as it's written. A relative one has the largest as 100, and is null where symmetry forbids the line. Brackets give the direction of the field that is absorbed. Only the main shares of the kinetic energy are given. A line with no motion named may still stretch bonds.", "The remaining notes are on the crystal's structure and ground state.", "A real form can lie above another if it is made at high pressure or temperature. DFT can also misrank two forms, as r²SCAN puts rutile above anatase, and hcp Co above bcc.", "The gap in r²SCAN is typically 20 to 30% too narrow, by our tests.", "r²SCAN can choose the wrong magnetic order, or give one to a crystal that really has none."], "caution": "Some of these results are doubtful; see the notes after them.", "structure": {"cell": {"a": 14.129, "b": 3.563, "c": 8.756, "beta": 100.1}, "sites": [["Gd", "4i", 0.1349, 0, 0.4883], ["Gd", "4i", 0.1905, 0, 0.1376], ["Gd", "4i", 0.4669, 0, 0.187], ["O", "2a", 0, 0, 0], ["O", "4i", 0.0281, 0, 0.6565], ["O", "4i", 0.2952, 0, 0.3756], ["O", "4i", 0.3249, 0, 0.029], ["O", "4i", 0.3719, 0, 0.7166]], "relaxed_in": "r²SCAN", "starting_structure": "a calculated one from the Materials Project"}, "values": {"infrared_active_lines": 21, "strongest_line_cm-1": 267, "its_intensity_km_per_mol": 880, "total_intensity_km_per_mol": 4284, "highest_polar_longitudinal_frequency_cm-1": 616, "lines": [{"frequency_cm-1": 68, "symmetry": "Bg", "relative_intensity": null, "raman_active": true, "kinetic_energy": "Gd 94%"}, {"frequency_cm-1": 70, "symmetry": "Bu (⊥ b)", "relative_intensity": 10, "raman_active": false, "kinetic_energy": "Gd 74%, O 26%"}, {"frequency_cm-1": 70, "symmetry": "Au (∥ b)", "relative_intensity": 1, "raman_active": false, "kinetic_energy": "Gd 92%"}, {"frequency_cm-1": 84, "symmetry": "Ag", "relative_intensity": null, "raman_active": true, "kinetic_energy": "Gd 96%"}, {"frequency_cm-1": 97, "symmetry": "Bg", "relative_intensity": null, "raman_active": true, "kinetic_energy": "Gd 97%"}, {"frequency_cm-1": 98, "symmetry": "Au (∥ b)", "relative_intensity": 0, "raman_active": false, "kinetic_energy": "Gd 97%"}, {"frequency_cm-1": 102, "symmetry": "Bu (⊥ b)", "relative_intensity": 2, "raman_active": false, "kinetic_energy": "Gd 94%"}, {"frequency_cm-1": 108, "symmetry": "Ag", "relative_intensity": null, "raman_active": true, "kinetic_energy": "Gd 94%"}, {"frequency_cm-1": 115, "symmetry": "Bg", "relative_intensity": null, "raman_active": true, "kinetic_energy": "Gd 98%"}, {"frequency_cm-1": 119, "symmetry": "Ag", "relative_intensity": null, "raman_active": true, "kinetic_energy": "Gd 89%"}, {"frequency_cm-1": 129, "symmetry": "Bu (⊥ b)", "relative_intensity": 11, "raman_active": false, "kinetic_energy": "Gd 63%, O 37%"}, {"frequency_cm-1": 154, "symmetry": "Ag", "relative_intensity": null, "raman_active": true, "kinetic_energy": "Gd 77%, O 23%"}, {"frequency_cm-1": 169, "symmetry": "Bu (⊥ b)", "relative_intensity": 24, "raman_active": false, "kinetic_energy": "Gd 60%, O 40%"}, {"frequency_cm-1": 173, "symmetry": "Ag", "relative_intensity": null, "raman_active": true, "kinetic_energy": "Gd 93%"}, {"frequency_cm-1": 205, "symmetry": "Bu (⊥ b)", "relative_intensity": 34, "raman_active": false, "kinetic_energy": "Gd 59%, O 41%"}, {"frequency_cm-1": 217, "symmetry": "Ag", "relative_intensity": null, "raman_active": true, "kinetic_energy": "Gd 95%"}, {"frequency_cm-1": 239, "symmetry": "Au (∥ b)", "relative_intensity": 99, "raman_active": false, "kinetic_energy": "O 91%", "motion": "stretches Gd–O"}, {"frequency_cm-1": 239, "symmetry": "Bu (⊥ b)", "relative_intensity": 28, "raman_active": false, "kinetic_energy": "O 67%, Gd 33%"}, {"frequency_cm-1": 252, "symmetry": "Ag", "relative_intensity": null, "raman_active": true, "kinetic_energy": "O 69%, Gd 31%"}, {"frequency_cm-1": 256, "symmetry": "Ag", "relative_intensity": null, "raman_active": true, "kinetic_energy": "O 89%", "motion": "stretches Gd–O"}, {"frequency_cm-1": 267, "symmetry": "Bu (⊥ b)", "relative_intensity": 100, "raman_active": false, "kinetic_energy": "O 88%", "motion": "stretches Gd–O"}, {"frequency_cm-1": 275, "symmetry": "Bu (⊥ b)", "relative_intensity": 2, "raman_active": false, "kinetic_energy": "O 88%", "motion": "stretches Gd–O"}, {"frequency_cm-1": 285, "symmetry": "Au (∥ b)", "relative_intensity": 22, "raman_active": false, "kinetic_energy": "O 98%", "motion": "stretches Gd–O"}, {"frequency_cm-1": 289, "symmetry": "Bg", "relative_intensity": null, "raman_active": true, "kinetic_energy": "O 96%", "motion": "stretches Gd–O"}, {"frequency_cm-1": 341, "symmetry": "Au (∥ b)", "relative_intensity": 7, "raman_active": false, "kinetic_energy": "O 94%", "motion": "stretches Gd–O"}, {"frequency_cm-1": 354, "symmetry": "Bu (⊥ b)", "relative_intensity": 68, "raman_active": false, "kinetic_energy": "O 93%", "motion": "stretches Gd–O"}, {"frequency_cm-1": 372, "symmetry": "Ag", "relative_intensity": null, "raman_active": true, "kinetic_energy": "O 97%", "motion": "stretches Gd–O"}, {"frequency_cm-1": 374, "symmetry": "Bg", "relative_intensity": null, "raman_active": true, "kinetic_energy": "O 97%", "motion": "stretches Gd–O"}, {"frequency_cm-1": 386, "symmetry": "Au (∥ b)", "relative_intensity": 18, "raman_active": false, "kinetic_energy": "O 97%", "motion": "stretches Gd–O"}, {"frequency_cm-1": 394, "symmetry": "Bu (⊥ b)", "relative_intensity": 10, "raman_active": false, "kinetic_energy": "O 98%", "motion": "stretches Gd–O"}, {"frequency_cm-1": 403, "symmetry": "Ag", "relative_intensity": null, "raman_active": true, "kinetic_energy": "O 98%", "motion": "stretches Gd–O"}, {"frequency_cm-1": 404, "symmetry": "Bg", "relative_intensity": null, "raman_active": true, "kinetic_energy": "O 97%", "motion": "stretches Gd–O"}, {"frequency_cm-1": 416, "symmetry": "Au (∥ b)", "relative_intensity": 19, "raman_active": false, "kinetic_energy": "O 97%", "motion": "stretches Gd–O"}, {"frequency_cm-1": 419, "symmetry": "Bg", "relative_intensity": null, "raman_active": true, "kinetic_energy": "O 99%", "motion": "stretches Gd–O"}, {"frequency_cm-1": 436, "symmetry": "Ag", "relative_intensity": null, "raman_active": true, "kinetic_energy": "O 96%", "motion": "stretches Gd–O"}, {"frequency_cm-1": 440, "symmetry": "Bu (⊥ b)", "relative_intensity": 13, "raman_active": false, "kinetic_energy": "O 97%", "motion": "stretches Gd–O"}, {"frequency_cm-1": 473, "symmetry": "Ag", "relative_intensity": null, "raman_active": true, "kinetic_energy": "O 99%", "motion": "stretches Gd–O"}, {"frequency_cm-1": 512, "symmetry": "Bu (⊥ b)", "relative_intensity": 12, "raman_active": false, "kinetic_energy": "O 99%", "motion": "stretches Gd–O"}, {"frequency_cm-1": 543, "symmetry": "Bu (⊥ b)", "relative_intensity": 4, "raman_active": false, "kinetic_energy": "O 99%", "motion": "stretches Gd–O"}, {"frequency_cm-1": 574, "symmetry": "Bu (⊥ b)", "relative_intensity": 1, "raman_active": false, "kinetic_energy": "O 95%", "motion": "stretches Gd–O"}, {"frequency_cm-1": 575, "symmetry": "Ag", "relative_intensity": null, "raman_active": true, "kinetic_energy": "O 96%", "motion": "stretches Gd–O"}, {"frequency_cm-1": 588, "symmetry": "Ag", "relative_intensity": null, "raman_active": true, "kinetic_energy": "O 99%", "motion": "stretches Gd–O"}]}, "ground_state": {"method": "r²SCAN", "program": "dft", "energy_above_hull_meV_per_atom": 21, "magnetic_order": "antiferromagnetic"}, "notes_on_the_results": {"notes": ["The field's k-mesh was a little too coarse. So HSE06's response is corrected by half of the change that PBEsol shows from that mesh to a converged one, since HSE06's electronic permittivity changed by about that share in our tests. Uncorrected, the mean electronic permittivity is 4.02. In our tests HSE06's electronic permittivity was 5% below the measured one in MnO, and 7 to 25% below PBEsol+U's in four oxides.", "The second strongest line, at 239 cm⁻¹, is 99% as strong as the strongest, so a small error could make them change places.", "The Born charges, as means over directions and each element's atoms, are 3.88 for Gd and −2.59 for O.", "The remaining notes are on the crystal's structure and ground state.", "The crystal lies 21 meV per atom above another structure of this formula, a measured one (COD 4004084) in space group Ia-3."]}, "run_times": {"this_property": ["r²SCAN finite-difference Γ-point phonons with their ground state (30 atoms, 24 k-points, spin-polarised): 33 min on 16 vCPUs (AMD EPYC).", "r²SCAN single point with Berry-phase polarisation, 31 runs (30 atoms, 42 k-points, spin-polarised): 1.7 to 5.7 min each on 16 vCPUs (AMD EPYC), summing to 2.0 h.", "HSE06 single point (30 atoms, 8 k-points, spin-polarised): 2.7 min on 16 vCPUs (AMD EPYC).", "HSE06 DFPT permittivity and Born charges with their ground state (30 atoms, 8 k-points, spin-polarised): 15 min on 32 vCPUs (AMD EPYC).", "PBEsol single point (30 atoms, 24 k-points, spin-polarised): 95 s on 4 vCPUs (Intel Xeon).", "PBEsol single point (30 atoms, 108 k-points, spin-polarised): 56 s on 16 vCPUs (AMD EPYC).", "PBEsol single point with band energies, 3 runs (30 atoms, 108 k-points, spin-polarised): from 54 s (bands at 20 k-points) to 94 s (bands at 54 k-points) on 16 vCPUs (AMD EPYC), summing to 3.6 min.", "PBEsol DFPT permittivity and Born charges with their ground state, 2 runs (30 atoms, spin-polarised): 2.7 min (8 k-points) and 7.2 min (24 k-points, 64-point k-mesh for the field's response in a reduced basis) on 16 vCPUs (AMD EPYC).", "Together these used 53 vCPU-hours."]}}